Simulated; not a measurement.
{"material": "amorphous SiO₂/largely crystalline HfO₂ with an oxide layer of 75% Mo and 25% Sc", "family": "dipole layers between amorphous silica and largely crystalline hafnia", "design": {"dopant": "Sc", "codopant": "Mo", "share": 75}, "added_cations_1e14_per_cm2": {"Mo": 5.44, "Sc": 1.81}, "method": "Learned potentials made this structure. NEP89 quenched the two films, and PET-MAD relaxed them, and then, with every mass set to 25 u, melted the middle of the stack at 5000 K, held it at 3200 K for 4.5 ps, cooled it to 1400 K in 9 ps and then to 100 K, and relaxed it. r²SCAN at 500 eV (PAW, Γ point, dipole correction) then relaxed it for up to 12 steps, towards 0.12 eV/Å. Atoms tagged 0 stayed where the potentials put them, and those tagged 2 moved as one body. The undoped stacks' and crystalline oxides' values were calculated beforehand in the DFT code, with the same PAW files. A threshold shift is the vacuum step of a blank, which is the same stack with a layer of HfO₂, less this stack's.", "check_against_measurements": "This method missed its check: for six elements, differences between mean shifts were 0.32 V off, where 0.25 was allowed and predicting no change gives 0.44. That supports a large change's direction, and not its size. The other quantities are unchecked. No measured shift was compared for Mo. Measured with Sc alone, in other stacks: −0.05 V for a whole film of its oxide, with fixed charge taken out (Adachi et al., ECS Transactions 11(4), 157, 2007).", "limits": "There is no silicon channel, gate metal or fixed charge, and the layer was put at the interface by hand. The potentials have no explicit long-range electrostatics. PET-MAD's energies favour large dipoles more than r²SCAN's do, so it probably exaggerates differences between layers. The slab's free faces can set its gap. The melt's height is fixed by an assumed volume for each oxide, which the added thickness mostly repeats.", "note": "This is one small glass. Its step scatters from glass to glass by 0.6 to 1.2 V, depending on the layer, so only the mean of many is a prediction. A state's shares are as the DFT code divides it among the atoms, and another division would give other shares.", "zero_of_the_shifts": "The blank only adds HfO₂ to HfO₂, which should shift nothing, yet its vacuum step lies 0.26 ± 0.05 V from that of the stack with no layer, for an unknown cause. So the zero of these shifts is unsure by about that much, and those from the blank were mostly more negative than the measured ones. This layer's mean shift is negative from the blank and positive from the stack with no layer, so the calculation doesn't show which way it moves a threshold.", "threshold_shift_of_all_cells_V": {"mean": -0.142, "standard_error": 0.07, "cells": 127, "mean_from_the_stack_with_no_layer": 0.121}, "r2SCAN": {"vacuum_step_hafnia_less_silica_eV": -1.983, "slab_gap_eV": 2.774, "highest_filled_state_shares": {"O": 0.94, "Si": 0.0, "Hf": 0.04, "Mo": 0.01, "Sc": 0.01}, "lowest_empty_state_shares": {"O": 0.4, "Si": 0.0, "Hf": 0.01, "Mo": 0.57, "Sc": 0.02}, "threshold_shift_V": 0.957, "largest_force_left_eV_per_angstrom": 1.781, "dopants": {"Mo": {"effective_coordination_number": 3.76, "oxygen_bond_angstrom": 1.782, "share_of_its_oxygens_on_Si": 0.21, "share_of_its_oxygens_on_Hf": 0.29}, "Sc": {"effective_coordination_number": 4.71, "oxygen_bond_angstrom": 2.039, "share_of_its_oxygens_on_Si": 0.12, "share_of_its_oxygens_on_Hf": 0.38}}, "Si_O_Si_bridges": 43, "oxygens_on_one_Si": 10, "O_O_bonds": 0}, "structure_from_the_learned_potentials": {"cell_angstrom": [10.5, 10.5, 30.0], "elements": "O Si O Si O O O O O O Si O Si O O O O Si O Si O O O Si O O Si O O O O Si Si Si O O Si O Si O O O O O O O Si Si Si O Si O Si Si O Si O O O O Si O Si Si O O O O O O Si O O Hf O O O O O O O Hf O O Hf O O Hf Hf Hf Hf O O O O O Hf O O O O O Hf O Hf Hf Hf O Hf O Hf Hf O O O Hf O Hf Hf O O O O Hf O O O O O O Hf O O Hf O O Hf O O Hf Hf O O O O O Mo O Mo O O O O Mo Sc O O Sc O O O Mo O O O O O Mo O O O O Mo", "tags": "10001100010110110101101110011001111100011100111000100111100001000000010011211212221112221112221121211221212112211211211221221222211222112112221111111111111111111111111111111", "positions_angstrom": [[1.075, 2.914, 10.126], [8.499, 0.38, 6.305], [6.005, 5.307, 7.898], [9.253, 5.872, 6.84], [6.305, 2.386, 11.948], [6.855, 3.846, 9.924], [2.183, 1.842, 8.086], [8.112, 10.235, 7.748], [0.698, 2.908, 6.166], [6.955, 8.773, 9.074], [9.8, 2.844, 7.013], [7.924, 6.842, 10.48], [0.951, 1.643, 9.174], [5.594, 0.103, 7.279], [2.82, 3.739, 11.756], [8.173, 0.529, 11.56], [1.512, 9.627, 7.755], [5.373, 8.807, 12.782], [10.091, 1.973, 8.349], [8.347, 7.867, 9.303], [4.268, 4.166, 9.497], [7.318, 10.379, 5.293], [6.322, 0.819, 9.723], [3.814, 4.735, 10.965], [5.744, 10.238, 12.096], [7.854, 5.862, 6.008], [1.434, 7.113, 5.991], [10.191, 9.89, 12.385], [3.094, 8.497, 9.617], [1.994, 0.681, 5.726], [9.397, 4.352, 7.379], [8.207, 8.993, 20.249], [0.217, 9.42, 10.872], [1.254, 3.403, 11.633], [9.159, 7.1, 12.848], [3.924, 8.363, 12.158], [5.011, 2.874, 6.09], [5.503, 6.865, 5.79], [4.252, 7.87, 5.798], [6.499, 7.648, 12.563], [1.324, 8.266, 11.319], [0.797, 0.289, 10.121], [9.069, 6.907, 8.104], [4.816, 9.271, 5.082], [9.59, 8.777, 9.907], [0.363, 4.763, 11.845], [6.581, 3.973, 11.55], [2.5, 8.381, 8.146], [2.096, 2.129, 6.482], [8.59, 2.023, 6.283], [2.88, 7.793, 11.059], [5.71, 4.23, 5.509], [5.738, 3.947, 8.774], [7.759, 6.677, 12.086], [7.531, 5.069, 12.319], [6.613, 0.889, 11.348], [0.76, 2.188, 12.612], [1.685, 7.072, 7.61], [0.053, 6.23, 5.872], [9.991, 10.393, 5.999], [1.025, 9.971, 6.224], [5.175, 4.763, 11.813], [6.66, 10.376, 8.461], [6.28, 5.552, 6.296], [3.852, 8.416, 7.265], [5.303, 1.534, 5.208], [3.381, 3.003, 6.056], [5.571, 2.79, 7.635], [1.128, 8.597, 5.396], [8.881, 3.016, 11.714], [5.718, 0.02, 5.656], [2.946, 6.941, 5.305], [2.854, 5.504, 19.303], [6.626, 2.125, 17.537], [6.444, 9.208, 23.098], [0.724, 7.71, 14.158], [9.614, 7.771, 15.867], [6.442, 3.962, 23.099], [8.157, 7.829, 21.414], [8.195, 3.636, 24.91], [8.194, 8.887, 24.911], [4.692, 5.076, 23.393], [10.282, 4.999, 14.666], [2.974, 0.218, 19.197], [9.903, 1.369, 20.701], [9.943, 9.21, 23.095], [1.201, 1.193, 24.858], [8.193, 10.324, 23.385], [1.126, 4.467, 19.062], [3.03, 1.36, 20.818], [8.417, 3.992, 19.641], [9.946, 1.235, 22.904], [4.695, 1.193, 24.857], [2.94, 3.963, 23.1], [6.811, 8.627, 19.495], [10.383, 0.446, 19.098], [4.695, 10.323, 23.386], [4.732, 0.088, 21.193], [1.191, 3.633, 24.918], [8.144, 5.314, 21.286], [1.573, 3.251, 17.395], [6.444, 6.486, 22.908], [2.943, 7.739, 24.49], [4.621, 2.651, 21.109], [2.943, 2.486, 24.485], [4.327, 4.045, 19.595], [9.944, 2.489, 24.486], [3.099, 6.202, 10.862], [1.194, 9.466, 19.426], [1.189, 8.886, 24.912], [1.193, 5.074, 23.392], [9.994, 6.75, 20.846], [4.812, 5.365, 21.108], [2.946, 1.24, 22.898], [8.21, 10.441, 21.033], [2.932, 6.893, 20.74], [4.689, 3.634, 24.914], [6.481, 6.745, 20.817], [4.718, 9.423, 19.316], [9.946, 3.958, 23.099], [8.186, 1.196, 24.855], [1.149, 5.441, 21.196], [1.2, 6.446, 24.862], [1.192, 10.326, 23.384], [0.013, 10.176, 15.003], [2.948, 6.489, 22.905], [2.942, 9.214, 23.103], [9.943, 6.485, 22.908], [8.195, 6.445, 24.863], [4.931, 9.211, 17.258], [6.323, 1.653, 20.79], [6.442, 1.236, 22.899], [4.695, 8.883, 24.911], [6.444, 7.737, 24.49], [8.391, 2.693, 18.116], [8.154, 2.48, 21.014], [9.944, 7.742, 24.487], [2.527, 3.058, 19.866], [4.805, 7.872, 20.819], [6.441, 2.488, 24.483], [8.195, 5.075, 23.39], [4.694, 6.443, 24.867], [2.109, 5.731, 13.606], [3.314, 3.314, 15.19], [0.944, 8.812, 17.519], [5.116, 9.104, 14.409], [2.979, 2.465, 16.594], [1.169, 7.984, 20.915], [0.854, 7.454, 16.375], [6.048, 0.761, 19.022], [10.363, 3.171, 20.021], [6.32, 3.414, 19.447], [8.773, 1.764, 14.09], [9.753, 8.955, 14.124], [3.604, 9.356, 15.826], [8.016, 9.203, 14.38], [4.758, 5.515, 17.803], [6.616, 9.294, 15.88], [0.942, 5.98, 17.296], [2.579, 7.708, 15.803], [6.763, 0.668, 16.281], [6.396, 5.702, 17.285], [1.223, 0.317, 21.26], [9.849, 5.514, 19.25], [9.608, 8.504, 19.594], [6.652, 7.116, 16.29], [4.447, 2.736, 17.705], [0.436, 5.868, 13.372], [6.776, 4.157, 16.538], [2.997, 8.278, 19.236], [2.846, 0.733, 16.138], [7.2, 5.86, 18.948], [9.414, 1.638, 12.541]]}, "structure_after_r2SCAN": {"cell_angstrom": [10.5, 10.5, 30.0], "elements": "O Si O Si O O O O O O Si O Si O O O O Si O Si O O O Si O O Si O O O O Si Si Si O O Si O Si O O O O O O O Si Si Si O Si O Si Si O Si O O O O Si O Si Si O O O O O O Si O O Hf O O O O O O O Hf O O Hf O O Hf Hf Hf Hf O O O O O Hf O O O O O Hf O Hf Hf Hf O Hf O Hf Hf O O O Hf O Hf Hf O O O O Hf O O O O O O Hf O O Hf O O Hf O O Hf Hf O O O O O Mo O Mo O O O O Mo Sc O O Sc O O O Mo O O O O O Mo O O O O Mo", "tags": "10001100010110110101101110011001111100011100111000100111100001000000010011211212221112221112221121211221212112211211211221221222211222112112221111111111111111111111111111111", "positions_angstrom": [[1.073, 2.944, 10.148], [8.499, 0.38, 6.305], [6.005, 5.307, 7.898], [9.253, 5.872, 6.84], [6.314, 2.367, 11.946], [6.85, 3.825, 9.922], [2.183, 1.842, 8.086], [8.112, 10.235, 7.748], [0.698, 2.908, 6.166], [6.936, 8.773, 9.065], [9.8, 2.844, 7.013], [7.955, 6.848, 10.452], [0.957, 1.683, 9.17], [5.594, 0.103, 7.279], [2.859, 3.676, 11.815], [8.121, 0.435, 11.67], [1.512, 9.627, 7.755], [5.351, 8.781, 12.685], [10.091, 1.973, 8.349], [8.339, 7.881, 9.271], [4.266, 4.164, 9.511], [7.318, 10.379, 5.293], [6.375, 0.847, 9.71], [3.798, 4.703, 10.985], [5.661, 10.212, 11.976], [7.854, 5.862, 6.008], [1.434, 7.113, 5.991], [10.261, 9.866, 12.294], [3.172, 8.411, 9.587], [1.994, 0.681, 5.726], [9.397, 4.352, 7.379], [8.818, 8.754, 19.785], [0.235, 9.431, 10.761], [1.309, 3.284, 11.696], [9.149, 7.002, 12.837], [3.906, 8.296, 12.113], [5.011, 2.874, 6.09], [5.503, 6.865, 5.79], [4.252, 7.87, 5.798], [6.516, 7.648, 12.495], [1.318, 8.276, 11.156], [0.809, 0.319, 10.081], [9.069, 6.907, 8.104], [4.816, 9.271, 5.082], [9.567, 8.828, 9.838], [0.424, 4.631, 12.059], [6.558, 3.949, 11.54], [2.5, 8.381, 8.146], [2.096, 2.129, 6.482], [8.59, 2.023, 6.283], [2.856, 7.744, 11.022], [5.71, 4.23, 5.509], [5.738, 3.947, 8.774], [7.748, 6.656, 12.039], [7.535, 5.045, 12.256], [6.603, 0.865, 11.342], [0.844, 2.029, 12.612], [1.685, 7.072, 7.61], [0.053, 6.23, 5.872], [9.991, 10.393, 5.999], [1.025, 9.971, 6.224], [5.169, 4.76, 11.816], [6.66, 10.376, 8.461], [6.28, 5.552, 6.296], [3.852, 8.416, 7.265], [5.303, 1.534, 5.208], [3.381, 3.003, 6.056], [5.571, 2.79, 7.635], [1.128, 8.597, 5.396], [8.957, 2.887, 11.745], [5.718, 0.02, 5.656], [2.946, 6.941, 5.305], [3.448, 5.271, 18.978], [7.128, 1.998, 17.135], [7.044, 8.985, 22.689], [0.912, 7.458, 13.748], [10.272, 7.535, 15.762], [7.041, 3.738, 22.69], [8.77, 7.606, 20.966], [8.794, 3.412, 24.501], [8.793, 8.663, 24.502], [5.291, 4.852, 22.984], [9.231, 4.775, 14.499], [3.563, -0.008, 18.792], [10.5, 1.108, 20.26], [10.542, 8.986, 22.686], [1.8, 0.97, 24.449], [8.792, 10.101, 22.976], [1.719, 4.246, 18.687], [3.598, 1.134, 20.401], [9.017, 3.75, 19.219], [10.545, 1.011, 22.494], [5.294, 0.97, 24.448], [3.54, 3.739, 22.691], [7.403, 8.417, 19.061], [10.992, 0.201, 18.643], [5.294, 10.1, 22.976], [5.312, -0.116, 20.817], [1.79, 3.41, 24.509], [8.736, 5.085, 20.884], [2.134, 3.158, 16.956], [7.043, 6.262, 22.499], [3.542, 7.516, 24.08], [5.185, 2.434, 20.717], [3.542, 2.263, 24.076], [4.909, 3.831, 19.22], [10.543, 2.265, 24.077], [3.004, 6.132, 10.941], [1.788, 9.209, 18.929], [1.788, 8.663, 24.503], [1.792, 4.85, 22.983], [10.582, 6.511, 20.426], [5.425, 5.149, 20.735], [3.545, 1.016, 22.488], [8.844, 10.184, 20.6], [3.536, 6.679, 20.372], [5.288, 3.41, 24.504], [7.09, 6.503, 20.401], [5.327, 9.21, 19.009], [10.546, 3.735, 22.69], [8.785, 0.973, 24.446], [1.722, 5.204, 20.818], [1.799, 6.222, 24.452], [1.791, 10.102, 22.975], [0.518, 10.007, 14.84], [3.547, 6.266, 22.496], [3.541, 8.99, 22.694], [10.542, 6.262, 22.499], [8.794, 6.222, 24.454], [5.304, 9.0, 16.998], [6.906, 1.47, 20.395], [7.041, 1.012, 22.49], [5.294, 8.659, 24.502], [7.043, 7.514, 24.081], [8.94, 2.508, 17.672], [8.759, 2.23, 20.591], [10.543, 7.518, 24.078], [3.101, 2.822, 19.461], [5.432, 7.65, 20.473], [7.04, 2.264, 24.074], [8.794, 4.852, 22.981], [5.293, 6.219, 24.458], [1.346, 5.196, 14.678], [3.93, 3.24, 14.773], [1.97, 8.662, 16.91], [5.218, 9.082, 14.289], [3.558, 2.4, 16.174], [1.738, 7.744, 20.47], [1.528, 7.116, 15.902], [6.619, 0.575, 18.649], [10.949, 2.911, 19.59], [6.906, 3.221, 19.094], [8.945, 1.669, 14.146], [10.148, 8.837, 14.007], [3.718, 9.195, 15.828], [8.465, 9.104, 14.423], [5.36, 5.422, 17.548], [6.776, 9.182, 15.592], [1.698, 5.855, 17.1], [3.077, 7.458, 15.066], [6.988, 0.58, 15.872], [6.961, 5.546, 16.903], [1.81, 0.062, 20.831], [10.442, 5.272, 18.852], [10.208, 8.253, 19.103], [7.108, 6.97, 15.904], [4.991, 2.629, 17.347], [-0.042, 5.539, 13.603], [7.186, 3.978, 16.137], [3.617, 8.057, 18.917], [3.315, 0.698, 15.73], [7.846, 5.669, 18.531], [9.472, 1.494, 12.562]]}, "run_times": ["melt and quench of 2 cells with the learned potential PET-MAD, 64 runs (173 atoms): 3,276 to 6,754 s each on 4 vCPUs (AMD EPYC).", "r²SCAN relaxation, 128 runs (173 atoms): 110 to 1,056 s each on 16 vCPUs (AMD EPYC, Intel Xeon).", "HSE06 single point, 4 runs (173 atoms): 512 to 878 s each on 16 vCPUs (AMD EPYC, Intel Xeon)."]}